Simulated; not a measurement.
{"formula": "BaCuSi2P3", "space_group": "P2_1/m", "property": "point defect", "of": {"defect": "N on P's site", "site": ["P", "4f", 0.3785, 0.5539, 0.2467]}, "method": {"name": "r²SCAN supercell at one k-point, searched from several starting structures in PBEsol, corrected for its size, and set against HSE06's band edges", "program": "VASP 6.6.1, with our DFT code for the band edges and the permittivity, and pydefect 0.10.1 for the correction", "known_error": "This sort of defect wasn't checked systematically, but donors' levels deeper than 0.1 eV were 0.4 eV from measured ones on average, and anion vacancies' 0.6 eV; formation energies were 0.5 eV off for Schottky and Frenkel pairs, nearly all in halides, and a like calculation of neutral oxygen vacancies was 0.8 eV off."}, "notes": ["N₂ is taken as no richer than at 1000 K and 1 bar, and all else is at 0 K.", "An electron that might trap itself beside it wasn't sought. Only the nearest neighbours are listed, so longer bonds may be left out."], "caution": "Some of these results are doubtful; see the notes after them.", "values": {"host_band_gap_eV": 1.14, "stable_charges": [0], "transition_levels": [], "formation_energy_with_fermi_level_at_valence_band_top_eV": {"0": 1.93}, "formation_energy_with_fermi_level_in_mid_gap_eV": 1.93, "growth_for_these_energies": {"favours_the_defect": "most", "chemical_potentials_from_elements_at_0_K_eV": {"N": -2.23, "P": -0.5}, "in_equilibrium_with": ["the phases into which the crystal would decompose, in its place", "solid Cu₄Si from our own calculations", "solid BaSiP₂ from Alexandria", "solid CuSi₂P₃ from Alexandria", "solid Si₃N₄ from the Materials Project", "solid Ba₃Si₄P₆ from the Materials Project"]}}, "structure": {"cell": {"a": 4.56, "b": 10.198, "c": 6.97, "beta": 109.24}, "sites": [["Ba", "2e", 0.2207, 0.25, 0.0088], ["Cu", "2e", 0.4138, 0.25, 0.5973], ["Si", "4f", 0.231, 0.559, 0.5274], ["P", "2e", 0.9147, 0.25, 0.3685], ["P", "4f", 0.3785, 0.5539, 0.2467]], "relaxed_in": "r²SCAN", "starting_structure": "a calculated one from the Open Quantum Materials Database"}, "ground_state": {"method": "r²SCAN", "program": "our DFT code", "energy_above_hull_meV_per_atom": 8, "magnetic_order": "none"}, "notes_on_the_results": {"notes": ["Charges from +2 to −2 were calculated, in a supercell of 56 atoms whose images lie 9.5 Å apart. There, at one mean-value k-point, away from Γ, VASP relaxed 17 defect structures with PBEsol, and then, with r²SCAN, the best at each charge that the defect held. A relaxation stops, often at its first step in the second functional, once it is predicted to gain under 4 meV more in the first or 8 meV in the second, and that gain is counted. One that runs out of steps may have up to 50 meV left. The size correction (after Kumagai and Oba) uses a static permittivity of 13.0 to 17.2 by axis. Of two sites it is on the one that is lowest at a charge of 0, by 0.04 eV in PBEsol. Its other charges were started only there, and on another site its levels may differ.", "Aligned by the mean electrostatic potential, HSE06's valence-band top lies 0.28 eV below r²SCAN's, and its conduction-band bottom 0.07 eV above r²SCAN's, whose gap is 0.78 eV with the supercell's settings. Unless it is said below, a deep level stays put while those edges move, so its depth changes by that edge's shift.", "The defect is neutral at every Fermi level, with no level in the gap.", "At a charge of 0, it has 2 Si at 1.76 Å and 1 Cu at 2.05 Å, where P had 2 Si at 2.27 Å and 1 Cu at 2.32 Å, and lies 0.6 Å off the site.", "These energies put the crystal 9 meV per atom above its competing phases of other formulas, which is within the functional's error, so it is taken as level with them, which narrows the chemical potentials' range or fixes them.", "With the Fermi level at the valence-band top, the formation energy is 5.77 eV at a charge of −2. By these runs that charge is never stable, and in a larger cell the defect may not keep it.", "The remaining notes are on the crystal's structure and ground state.", "At its size, the gap in r²SCAN is typically 20 to 40% too narrow, by our tests, and can be under half the real one."]}, "run_times": {"this_property": ["Our DFT code, r²SCAN single point (14 atoms, 40 k-points): 11 s on 4 vCPUs (AMD EPYC).", "Our DFT code, HSE06 single point with band energies (14 atoms, 48 k-points, bands at 2 k-points): 2.7 min on 16 vCPUs (AMD EPYC).", "Our DFT code, r²SCAN single point with band energies (14 atoms, 81 k-points, bands at 4 k-points): 10 s on 4 vCPUs (AMD EPYC).", "Our DFT code, r²SCAN DFPT Γ-point phonons, permittivity and Born charges with their ground state (14 atoms, 90 k-points, further k-points of its own for the field's response): 2.5 min on 16 vCPUs (AMD EPYC).", "pydefect, finite-size charge corrections, 14 runs: 2 s each on 4 vCPUs (AMD EPYC), summing to 28 s.", "Its runs, timed or not, include those on the perfect crystal, and any on an element, but not those behind its hull of competing phases."]}}